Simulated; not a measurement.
{"property": "hyperfine couplings of a paramagnetic defect, as ESR and ENDOR would see them", "host": "wurtzite AlN", "formula": "AlN", "defect": "N on a site of Al", "symbol": "N_Al", "charge": -1, "spin_S": "1/2", "method": "Every coupling is calculated by DFT, and not measured, in the plane-wave PAW program VASP 6.6.1 (a patched build), with the tensors as in Szász, Hornos, Marsman and Gali (Phys. Rev. B 88, 075202). Each is under its method's name: the screened hybrid HSE06; DD-PBE0, an unscreened hybrid with a share of 1/ε∞ = 0.236 of exact exchange (with ε∞ from r²SCAN in our DFT code); the meta-GGA r²SCAN; or the GGA PBEsol. With less exact exchange a trapped carrier tends to spread further. The cell has 160 sites, on r²SCAN's lattice from our DFT code, with the Γ point alone, a cutoff of 400 eV and the PAW files Al_GW and N. The starting structure and the spin came from an earlier search over sites, shapes and spins, in r²SCAN and HSE06 in our DFT code. HSE06 relaxed it at that spin, aiming at forces under 0.05 eV/Å. Each method was then made self-consistent at that one structure and spin, from HSE06's orbitals. To show the one k-point's error, which is probably smaller in the hybrids, PBEsol was also run on a 2×2×2 Monkhorst–Pack mesh. The contact term includes VASP's perturbative term for the core's polarisation at N, which VASP finds with a GGA's potential in every method. It leaves out the frozen core's polarisation at Al. The calculation is scalar-relativistic, with no spin–orbit coupling, and so has no g shift and no orbital term. It has no vibrations either. Nuclear spins, moments and abundances are from EasySpin's table, after Stone (IAEA INDC(NDS)-0658 and 0650).", "lab_check": "For nuclei other than transition-metal guests' own, the method passed its check against 73 measured couplings of 45 centres: HSE06's median error in a coupling's size was 7%, with 65 within 30%. DD-PBE0's was 7%, r²SCAN's 10% and PBEsol's 19%. HSE06's median error in 16 measured quadrupole couplings' sizes was 8%, and 58 of 71 centres had the point group of their source's model. Signs weren't checked, and many of the measured values were read from abstracts or from others' tables. Another 8 measured centres have no finished calculation.", "known_error": "In tests in HSE06 on a few centres, the largest coupling of the atom with the most spin changed by up to 7% in a cell twice as large (5 centres, in SiC, AlN, Si₃N₄ and HfO₂), by up to 3% with a higher cutoff and finer grids (9 centres), and by under 1% when relaxed further (10). In the first two of those tests, weaker couplings changed by up to 11% and 6%. All of those were at the Γ point. For five more centres in smaller cells of InGaZnO₄, In₂O₃ and ZnO, three of them at a mean-value point, the higher cutoff and finer grids changed none by over 4%. In narrower gaps the spin reaches further, and the errors are larger: for Se⁺ in Si, in PBEsol, 512 sites on a mesh changed the nearest Si's coupling by about 20%, and a weaker one by over a factor of two. Each PAW file was tested on a few small radicals or free ions, against all-electron X2C in PySCF in the same functional, with the coupling's operator by our own code. Each isotope below has VASP's error in a for the worst test with s-like spin, and for the worst with pure p or d spin, whose a comes from polarisation alone, where there was such a test. Those errors are percentages of the all-electron HSE06 value, and a positive one lies on the side away from zero. With p or d spin, much of r²SCAN's and PBEsol's difference from HSE06 in a is this error in the core's treatment, so b and the atoms' spins compare the functionals more fairly. The field gradients weren't tested in that way. Quadrupole couplings of B, Zn, Ga, Ge and In may be somewhat off. Searching 47 defects again, with three times the random moves, found a state that was over 0.1 eV lower at 5 of their 154 stable charges (3%), all in oxides.", "definitions": "Couplings are for H = S·A·I, with the state's whole spin S, and include the sign of the isotope's magnetic moment. The isotropic part a is the contact term. The axial part b is half of the dipolar principal value of largest size, so an axial tensor has a + 2b along its axis and a − b across it. At g = 2, 28.0 MHz splits a line by 1 mT. Vzz is the electric field gradient's principal value of largest size, and η is |Vxx − Vyy|/|Vzz|. In the methods other than HSE06, b and Vzz are from the principal values whose axes lie nearest to HSE06's. An atom's spin is the net spin, in electrons, of all the space that is nearer to it than to any other atom, so a vacancy's is shared among its neighbours. The parts by angular momentum are those within its PAW sphere, which misses much of a diffuse orbital and can take in some of a neighbour's. Places are in Å from the defect's middle. They and the axes are in the Cartesian frame of the primitive cell below. A small v is a vacancy.", "notes": ["The quadrupole coupling of Al may be somewhat too small, through its PAW file."], "structure_in_HSE06": {"in_words": "One N lies 0.94 Å from a 4-fold site of Al, with 2 N at 1.45 Å. Of the host's other atoms, these have drawn together: Al–N from 3.08 to 2.22 Å.", "atoms_as_element_x_y_z_spin": ["N 0.00 0.00 0.00 0.64", "N -0.63 -1.12 -0.68 0.11", "N 0.64 1.11 -0.68 0.11", "Al -2.29 -0.39 0.04 0.02", "Al -0.81 2.19 0.04 0.02", "N 0.84 -0.48 2.52 0.02"]}, "spin_on_all_atoms_by_element": {"HSE06": {"Al": 0.07, "N": 0.92}, "DD-PBE0": {"Al": 0.08, "N": 0.92}, "r²SCAN": {"Al": 0.08, "N": 0.92}, "PBEsol": {"Al": 0.1, "N": 0.9}, "PBEsol on the mesh": {"Al": 0.1, "N": 0.9}}, "isotopes": {"¹⁴N": {"I": "1", "γ/2π_MHz/T": 3.078, "Q_barn": 0.02044, "natural_abundance_percent": 99.632, "tests_on_radicals": {"with s-like spin": {"all_electron_a_in_HSE06_MHz": 127, "VASP's_error_percent": {"HSE06": 2, "r²SCAN": 13, "PBEsol": 5}}, "with pure p spin": {"all_electron_a_in_HSE06_MHz": 26.2, "VASP's_error_percent": {"HSE06": 6, "r²SCAN": 67, "PBEsol": 22}}, "VASP's_error_in_b_in_HSE06_percent": 3}}, "²⁷Al": {"I": "5/2", "γ/2π_MHz/T": 11.103, "Q_barn": 0.1466, "natural_abundance_percent": 100.0, "tests_on_radicals": {"with s-like spin": {"all_electron_a_in_HSE06_MHz": 640, "VASP's_error_percent": {"HSE06": -1, "r²SCAN": -5, "PBEsol": 0}}, "with pure p spin": {"all_electron_a_in_HSE06_MHz": -118, "VASP's_error_percent": {"HSE06": 4, "r²SCAN": 11, "PBEsol": -4}}, "VASP's_error_in_b_in_HSE06_percent": 0}}}, "about_the_shells": "No symmetry was imposed on the runs. The approximate point group has those of the crystal's operations that keep the nearby atoms within 0.07 Å (0.2 Å in a flexible network, if its bonds match), and the main spins and their couplings within 15%, in HSE06 or on a mesh if one was run. Spins and tensors are averaged over it, since the supercell and its k-point often have less symmetry than the defect. Where they split like nuclei by more than that, the group found is too low. A shell is the nuclei of one element that lie about as far from the defect's middle and whose principal values match within about 5% of the largest, by symmetry or by chance. Its values are their mean, and its place, neighbours and axis are those of one of them. Only the defect's own atoms, those with the most spin and the most strongly coupled are given, and none that lies nearly as close to the defect's image in the next cell. The values are for one frozen structure, whose spin can be gathered on fewer atoms than ESR finds. A real centre that hops or tunnels between like distortions shows their average, and one on another of the host's sites may differ.", "approximate_point_group": "Cs", "shells": [{"nucleus": "¹⁴N", "count": 1, "role": "the defect's own and the one with the most spin in HSE06", "place_Å": "0.00 0.00 0.00", "neighbours": "2 N at 1.45 Å", "spin_on_each_atom": {"HSE06": 0.64, "DD-PBE0": 0.637, "r²SCAN": 0.623, "PBEsol": 0.56, "PBEsol on the mesh": 0.563}, "spin_in_its_sphere_in_HSE06": {"s": 0.027, "p": 0.463}, "isotropic_a_MHz": {"HSE06": 54.8, "DD-PBE0": 53.8, "r²SCAN": 74.0, "PBEsol": 41.8, "PBEsol on the mesh": 41.8}, "core's_part_of_a_in_HSE06_MHz": -36.9, "axial_b_MHz": {"HSE06": 37.5, "DD-PBE0": 37.4, "r²SCAN": 37.5, "PBEsol": 32.1, "PBEsol on the mesh": 32.3}, "principal_values_in_HSE06_MHz": [130, 17.7, 16.9], "axis_of_b_in_HSE06": "0.84 -0.48 0.26", "quadrupole_coupling_eQVzz/h_MHz": {"HSE06": 4.58, "DD-PBE0": 4.58, "r²SCAN": 4.63, "PBEsol": 4.51, "PBEsol on the mesh": 4.52}, "η_in_HSE06": 0.55}, {"nucleus": "²⁷Al", "count": 2, "place_Å": "2.32 2.09 0.02", "from_the_nearest_atom_with_the_most_spin_Å": 3.12, "neighbours": "4 N at 1.87 to 2.06 Å", "spin_on_each_atom": {"HSE06": 0.014, "DD-PBE0": 0.014, "r²SCAN": 0.014, "PBEsol": 0.016, "PBEsol on the mesh": 0.016}, "spin_in_its_sphere_in_HSE06": {"s": 0.003, "p": 0.005, "d": 0.002}, "isotropic_a_MHz": {"HSE06": 27.2, "DD-PBE0": 27.6, "r²SCAN": 29.5, "PBEsol": 32.9, "PBEsol on the mesh": 31.2}, "axial_b_MHz": {"HSE06": 2.57, "DD-PBE0": 2.58, "r²SCAN": 2.56, "PBEsol": 2.73, "PBEsol on the mesh": 2.74}, "principal_values_in_HSE06_MHz": [32.4, 24.9, 24.5], "axis_of_b_in_HSE06": "0.66 0.66 0.36", "quadrupole_coupling_eQVzz/h_MHz": {"HSE06": 8.0, "DD-PBE0": 8.01, "r²SCAN": 7.68, "PBEsol": 7.77, "PBEsol on the mesh": 7.75}, "η_in_HSE06": 0.66}, {"nucleus": "²⁷Al", "count": 2, "place_Å": "-0.81 2.19 0.04", "from_the_nearest_atom_with_the_most_spin_Å": 2.33, "neighbours": "4 N at 1.87 to 1.95 Å", "spin_on_each_atom": {"HSE06": 0.016, "DD-PBE0": 0.016, "r²SCAN": 0.015, "PBEsol": 0.019, "PBEsol on the mesh": 0.019}, "spin_in_its_sphere_in_HSE06": {"s": 0.001, "p": 0.002, "d": 0.005}, "isotropic_a_MHz": {"HSE06": 12.0, "DD-PBE0": 12.4, "r²SCAN": 14.7, "PBEsol": 19.9, "PBEsol on the mesh": 20.1}, "axial_b_MHz": {"HSE06": 1.72, "DD-PBE0": 1.73, "r²SCAN": 1.76, "PBEsol": 1.83, "PBEsol on the mesh": 1.8}, "principal_values_in_HSE06_MHz": [15.4, 10.7, 9.89], "axis_of_b_in_HSE06": "-0.64 -0.05 0.77", "quadrupole_coupling_eQVzz/h_MHz": {"HSE06": 5.06, "DD-PBE0": 5.07, "r²SCAN": 4.91, "PBEsol": 5.12, "PBEsol on the mesh": 5.14}, "η_in_HSE06": 0.57}, {"nucleus": "¹⁴N", "count": 2, "place_Å": "-0.63 -1.12 -0.68", "from_the_nearest_atom_with_the_most_spin_Å": 1.45, "neighbours": "1 N at 1.45 Å and 3 Al at 1.92 to 2.06 Å", "spin_on_each_atom": {"HSE06": 0.105, "DD-PBE0": 0.105, "r²SCAN": 0.107, "PBEsol": 0.114, "PBEsol on the mesh": 0.114}, "spin_in_its_sphere_in_HSE06": {"s": 0.001, "p": 0.057}, "isotropic_a_MHz": {"HSE06": 1.37, "DD-PBE0": 1.22, "r²SCAN": 6.08, "PBEsol": -0.34, "PBEsol on the mesh": -0.31}, "core's_part_of_a_in_HSE06_MHz": -4.92, "axial_b_MHz": {"HSE06": 5.96, "DD-PBE0": 5.96, "r²SCAN": 5.94, "PBEsol": 5.92, "PBEsol on the mesh": 5.88}, "principal_values_in_HSE06_MHz": [13.3, -5.01, -4.17], "axis_of_b_in_HSE06": "0.87 -0.46 0.21", "quadrupole_coupling_eQVzz/h_MHz": {"HSE06": 4.54, "DD-PBE0": 4.53, "r²SCAN": 4.58, "PBEsol": 4.2, "PBEsol on the mesh": 4.19}, "η_in_HSE06": 0.23}, {"nucleus": "¹⁴N", "count": 1, "place_Å": "0.84 -0.48 2.52", "from_the_nearest_atom_with_the_most_spin_Å": 2.7, "neighbours": "4 Al at 1.80 to 2.22 Å", "spin_on_each_atom": {"HSE06": 0.023, "DD-PBE0": 0.023, "r²SCAN": 0.029, "PBEsol": 0.039, "PBEsol on the mesh": 0.038}, "spin_in_its_sphere_in_HSE06": {"s": 0.001, "p": 0.017}, "isotropic_a_MHz": {"HSE06": 2.57, "DD-PBE0": 2.55, "r²SCAN": 3.37, "PBEsol": 2.55, "PBEsol on the mesh": 2.56}, "core's_part_of_a_in_HSE06_MHz": -1.25, "axial_b_MHz": {"HSE06": 1.45, "DD-PBE0": 1.46, "r²SCAN": 1.77, "PBEsol": 2.15, "PBEsol on the mesh": 2.1}, "principal_values_in_HSE06_MHz": [5.48, 1.13, 1.1], "axis_of_b_in_HSE06": "0.12 -0.07 0.99", "quadrupole_coupling_eQVzz/h_MHz": {"HSE06": -0.43, "DD-PBE0": -0.44, "r²SCAN": -0.34, "PBEsol": -0.22, "PBEsol on the mesh": -0.26}, "η_in_HSE06": 0.18}, {"nucleus": "²⁷Al", "count": 2, "place_Å": "-0.68 -1.32 -2.58", "from_the_nearest_atom_with_the_most_spin_Å": 2.98, "neighbours": "4 N at 1.85 to 1.92 Å", "spin_on_each_atom": {"HSE06": 0.005, "DD-PBE0": 0.005, "r²SCAN": 0.005, "PBEsol": 0.006, "PBEsol on the mesh": 0.006}, "spin_in_its_sphere_in_HSE06": {"d": 0.002}, "isotropic_a_MHz": {"HSE06": -4.23, "DD-PBE0": -4.18, "r²SCAN": -5.0, "PBEsol": -3.76, "PBEsol on the mesh": -3.69}, "axial_b_MHz": {"HSE06": 0.67, "DD-PBE0": 0.67, "r²SCAN": 0.65, "PBEsol": 0.67, "PBEsol on the mesh": 0.67}, "principal_values_in_HSE06_MHz": [-5.12, -4.68, -2.9], "axis_of_b_in_HSE06": "-0.11 0.47 0.87", "quadrupole_coupling_eQVzz/h_MHz": {"HSE06": 5.91, "DD-PBE0": 5.91, "r²SCAN": 5.7, "PBEsol": 5.67, "PBEsol on the mesh": 5.62}, "η_in_HSE06": 0.58}, {"nucleus": "²⁷Al", "count": 2, "place_Å": "0.83 -5.83 0.00", "from_the_nearest_atom_with_the_most_spin_Å": 5.89, "neighbours": "4 N at 1.89 to 1.90 Å", "spin_on_each_atom": {"HSE06": 0.001, "DD-PBE0": 0.001, "r²SCAN": 0.001, "PBEsol": 0.001, "PBEsol on the mesh": 0.001}, "isotropic_a_MHz": {"HSE06": 2.46, "DD-PBE0": 2.5, "r²SCAN": 2.84, "PBEsol": 3.31, "PBEsol on the mesh": 2.87}, "axial_b_MHz": {"HSE06": 0.23, "DD-PBE0": 0.24, "r²SCAN": 0.26, "PBEsol": 0.28, "PBEsol on the mesh": 0.29}, "principal_values_in_HSE06_MHz": [2.92, 2.26, 2.19], "axis_of_b_in_HSE06": "0.08 0.95 -0.29", "quadrupole_coupling_eQVzz/h_MHz": {"HSE06": 1.78, "DD-PBE0": 1.78, "r²SCAN": 1.77, "PBEsol": 1.73, "PBEsol on the mesh": 1.69}, "η_in_HSE06": 0.34}, {"nucleus": "²⁷Al", "count": 2, "place_Å": "-5.38 -0.47 0.01", "from_the_nearest_atom_with_the_most_spin_Å": 5.4, "neighbours": "4 N at 1.86 to 1.90 Å", "spin_on_each_atom": {"HSE06": 0.001, "DD-PBE0": 0.001, "r²SCAN": 0.001, "PBEsol": 0.001, "PBEsol on the mesh": 0.001}, "isotropic_a_MHz": {"HSE06": 1.94, "DD-PBE0": 1.97, "r²SCAN": 2.33, "PBEsol": 2.91, "PBEsol on the mesh": 2.19}, "axial_b_MHz": {"HSE06": 0.21, "DD-PBE0": 0.21, "r²SCAN": 0.22, "PBEsol": 0.24, "PBEsol on the mesh": 0.25}, "principal_values_in_HSE06_MHz": [2.36, 1.79, 1.67], "axis_of_b_in_HSE06": "0.92 -0.30 -0.23", "quadrupole_coupling_eQVzz/h_MHz": {"HSE06": 2.15, "DD-PBE0": 2.15, "r²SCAN": 2.12, "PBEsol": 2.09, "PBEsol on the mesh": 2.05}, "η_in_HSE06": 0.77}], "agreement_between_methods": {"about": "Each is against HSE06. The overlap is 1 − Σ|s − s′|/Σ(|s| + |s′|) over all atoms, and is 1 where their spins are the same. The counts and the mean are over the shells above that have a principal value of 5 MHz or more in HSE06, and the mean is of the changes' sizes, in the principal value whose axis lies nearest to that of HSE06's largest. DD-PBE0 has nearly HSE06's share of exact exchange in this host, so their agreement is little test.", "DD-PBE0": {"overlap_of_the_atoms'_spins": 1.0, "shells_with_the_same_sign_of_a": "6 of 6", "same_strongest_shell": true, "mean_change_in_the_largest_principal_value_percent": 1}, "r²SCAN": {"overlap_of_the_atoms'_spins": 0.98, "shells_with_the_same_sign_of_a": "6 of 6", "same_strongest_shell": true, "mean_change_in_the_largest_principal_value_percent": 19}, "PBEsol": {"overlap_of_the_atoms'_spins": 0.92, "shells_with_the_same_sign_of_a": "5 of 6", "same_strongest_shell": true, "mean_change_in_the_largest_principal_value_percent": 23}}, "host_crystal": {"space_group": "P6_3mc", "primitive_cell_Å": ["3.1071 0.0000 0.0000", "-1.5536 2.6908 0.0000", "0.0000 0.0000 4.9789"], "supercell_matrix": [[-4, 0, 0], [1, -2, 2], [2, 5, 0]], "nearest_image_Å": 12.4}, "run_times": ["a rough start in PBEsol or PBEsol+U, an HSE06 relaxation, and the couplings in HSE06 and then in the three other methods, and in PBEsol on a mesh, in VASP (160 atoms): 2,504 s on 16 vCPUs (Intel Xeon)."]}